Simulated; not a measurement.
{"material": "amorphous BeO on InAs", "family": "amorphous insulators on silicon, germanium and other cubic channels", "design": {"channel": "InAs", "host": "Be", "guest": null, "share": 0.1, "nitrogen": 0}, "what": "one periodic stack of amorphous BeO and InAs(001), with two interfaces", "formula": "Be113In48As40O125", "method": "A stack is periodic, with two abrupt interfaces on InAs(001), and has no native oxide, interlayer, hydrogen or fixed charge. Both of the channel's faces end in In. The insulator has just enough extra anions to take the electrons of the faces' cut bonds. The insulator was melted and quenched between the faces by the learned potential PET-MAD, with every mass set to 25 u, under restraints that keep the channel whole, its back bonds free of anions, the anions apart and the film unpolarised. Then r²SCAN relaxed it for up to about eight steps at one k-point, with the channel's inner planes held, and lined up the two sides by the potentials at their atoms. The insulator's edges are medians over 6 cells of the glass alone, which PET-MAD quenched and r²SCAN relaxed. They are from PBE0 with 1/ε∞ of exact exchange, in one snapshot of PET-MAD's zero-point and 300 K vibrations. The channel's edges are HSE06's at r²SCAN's lattice, with the valence edge raised as spin–orbit coupling raises r²SCAN's. The code is our DFT code, but for the channel's lattice and spin–orbit shift and the glass's ε∞, which are VASP's.", "check_against_measurements": {"summary": "This method failed its check, against internal photoemission from one group on 12 channels and photoemission from seven groups on silicon. Between channels, a change in the insulator's conduction edge over the channel's valence edge was 0.68 eV off (root mean square), where 0.5 was allowed and predicting no change gives 0.70. A change of insulator was 0.69 eV off for electrons, against 0.64, and 0.87 for holes, against 0.92. Without silica, both were about twice as far off as predicting no change. Against internal photoemission, the conduction edges of insulators other than silica lay 0.5 eV too low on silicon, on average, and 0.5 eV too high on germanium. Barriers for holes were 0.7 eV too high on average, and Al₂O₃'s and HfO₂'s on silicon 0.9 to 2.3 eV too high. Nine of the alloy channels weren't compared, SiGe among them. The channel's gap, which the barrier for electrons subtracts, is unchecked, as are the density, the permittivity and the bonds.", "properties": {}}, "caveats": ["The potential feels no long-range field, and it sets where the ions near the interface end up, and so the interface's dipole. Melting eight pairs again in r²SCAN moved their mean barriers by up to 0.7 eV, and the standard errors leave that out.", "A stack has a gap if r²SCAN gives it over 0.3 eV at its one k-point. The others are averaged in, and the mean is unsound if they are the majority.", "By our own rule, a cell is partly crystallised if its cations' strongest Bragg peak is over half a perfect crystal's. Glassy ones have 0.15 to 0.4 of it, and some lie between.", "The hybrid's gaps of these glasses can miss those of real films by about 2 eV either way. Silica's is 9.9 eV against a measured 8.9 (Afanas'ev and Stesmans, 2000)."], "this_stack": {"electron_barrier_ev": 4.539, "hole_barrier_ev": 3.56, "r2scan_gap_at_one_k_point_ev": 0.853}, "mean_of_all_stacks": {"electron_barrier_ev": 4.703, "hole_barrier_ev": 3.396, "percent_with_a_gap": 100.0}, "partly_crystallised": false, "strongest_bragg_peak_of_the_cations": 0.15, "mean_atom_of_the_channel_faces": {"bonds_to_insulator_anions": 2.25, "bonds_to_insulator_cations": 0.312, "bonds_along_the_face": 0.0, "share_with_under_four_bonds": 0.062}, "largest_force_left_ev_angstrom": 0.12, "quench_ps": 14.7, "structure_from_learned_potential": {"lattice_angstrom": [[12.219, 0.0, 0.0], [0.0, 12.219, 0.0], [0.0, 0.0, 31.138]], "sites_fractional": [["In", 0.9986, 0.9919, 0.4978], ["In", 0.2538, 0.2307, 0.4855], ["In", 0.0458, 0.5286, 0.4881], ["In", 0.2628, 0.7531, 0.4898], ["In", 0.4686, 0.9986, 0.4912], ["In", 0.7675, 0.2306, 0.4957], ["In", 0.5166, 0.5106, 0.4933], ["In", 0.7413, 0.7282, 0.5], ["As", 0.1269, 0.3724, 0.4373], ["As", 0.3756, 0.1208, 0.4334], ["As", 0.1201, 0.8695, 0.4431], ["As", 0.3847, 0.6232, 0.4424], ["As", 0.6316, 0.3621, 0.4489], ["As", 0.8844, 0.1148, 0.4427], ["As", 0.6238, 0.8723, 0.4471], ["As", 0.8768, 0.6221, 0.4449], ["In", 0.9989, 0.2506, 0.3918], ["In", 0.2396, 0.9911, 0.391], ["In", 0.9957, 0.7467, 0.393], ["In", 0.251, 0.4998, 0.3922], ["In", 0.5071, 0.2554, 0.3919], ["In", 0.746, 0.9932, 0.3947], ["In", 0.5076, 0.7547, 0.3932], ["In", 0.7522, 0.4972, 0.3954], ["As", 0.125, 0.125, 0.3433], ["As", 0.375, 0.375, 0.3433], ["As", 0.125, 0.625, 0.3433], ["As", 0.375, 0.875, 0.3433], ["As", 0.625, 0.125, 0.3433], ["As", 0.875, 0.375, 0.3433], ["As", 0.625, 0.625, 0.3433], ["As", 0.875, 0.875, 0.3433], ["In", 0.0, 0.0, 0.2943], ["In", 0.25, 0.25, 0.2943], ["In", 0.0, 0.5, 0.2943], ["In", 0.25, 0.75, 0.2943], ["In", 0.5, 0.0, 0.2943], ["In", 0.75, 0.25, 0.2943], ["In", 0.5, 0.5, 0.2943], ["In", 0.75, 0.75, 0.2943], ["As", 0.125, 0.375, 0.2453], ["As", 0.375, 0.125, 0.2453], ["As", 0.125, 0.875, 0.2453], ["As", 0.375, 0.625, 0.2453], ["As", 0.625, 0.375, 0.2453], ["As", 0.875, 0.125, 0.2453], ["As", 0.625, 0.875, 0.2453], ["As", 0.875, 0.625, 0.2453], ["In", 0.0, 0.25, 0.1962], ["In", 0.25, 0.0, 0.1962], ["In", 0.0, 0.75, 0.1962], ["In", 0.25, 0.5, 0.1962], ["In", 0.5, 0.25, 0.1962], ["In", 0.75, 0.0, 0.1962], ["In", 0.5, 0.75, 0.1962], ["In", 0.75, 0.5, 0.1962], ["As", 0.125, 0.125, 0.1472], ["As", 0.375, 0.375, 0.1472], ["As", 0.125, 0.625, 0.1472], ["As", 0.375, 0.875, 0.1472], ["As", 0.625, 0.125, 0.1472], ["As", 0.875, 0.375, 0.1472], ["As", 0.625, 0.625, 0.1472], ["As", 0.875, 0.875, 0.1472], ["In", 0.9951, 0.0074, 0.1001], ["In", 0.248, 0.2575, 0.0977], ["In", 0.9964, 0.5028, 0.0994], ["In", 0.2516, 0.7533, 0.0991], ["In", 0.4957, 0.0055, 0.0985], ["In", 0.7497, 0.2513, 0.098], ["In", 0.4936, 0.5063, 0.0967], ["In", 0.7451, 0.7539, 0.1019], ["As", 0.1245, 0.389, 0.0479], ["As", 0.3882, 0.145, 0.0472], ["As", 0.1296, 0.8905, 0.052], ["As", 0.3727, 0.64, 0.0471], ["As", 0.6266, 0.3798, 0.0503], ["As", 0.8793, 0.1298, 0.0472], ["As", 0.6292, 0.8813, 0.0521], ["As", 0.8699, 0.6333, 0.0544], ["In", 0.0071, 0.2572, 0.9997], ["In", 0.2254, 0.048, 0.0103], ["In", 0.9996, 0.7603, 0.0102], ["In", 0.2209, 0.5403, 0.0001], ["In", 0.5306, 0.2553, 0.9922], ["In", 0.7854, 0.9702, 0.0054], ["In", 0.5141, 0.7586, 0.0002], ["In", 0.7292, 0.5296, 0.0052], ["Be", 0.1543, 0.3529, 0.5416], ["Be", 0.6583, 0.0532, 0.5668], ["O", 0.8777, 0.3624, 0.6698], ["O", 0.1386, 0.0298, 0.8575], ["O", 0.4675, 0.3654, 0.9495], ["Be", 0.4618, 0.3525, 0.8459], ["O", 0.631, 0.5398, 0.67], ["O", 0.1228, 0.3929, 0.8615], ["Be", 0.2027, 0.9299, 0.8372], ["O", 0.9164, 0.7432, 0.6222], ["Be", 0.6144, 0.2001, 0.6955], ["Be", 0.2247, 0.0439, 0.7075], ["O", 0.1424, 0.167, 0.9762], ["O", 0.186, 0.7448, 0.7354], ["Be", 0.925, 0.9347, 0.7268], ["O", 0.6847, 0.454, 0.8246], ["Be", 0.0082, 0.3355, 0.6781], ["O", 0.5272, 0.1634, 0.658], ["O", 0.1361, 0.879, 0.7953], ["O", 0.5086, 0.1032, 0.9506], ["O", 0.0081, 0.622, 0.7239], ["Be", 0.6326, 0.1028, 0.7843], ["O", 0.1334, 0.0222, 0.5393], ["O", 0.0761, 0.9897, 0.6232], ["O", 0.6241, 0.9101, 0.88], ["O", 0.7344, 0.7609, 0.6653], ["O", 0.6842, 0.0031, 0.9518], ["O", 0.5494, 0.3046, 0.8762], ["O", 0.3397, 0.8157, 0.7773], ["Be", 0.0462, 0.7473, 0.6216], ["O", 0.2949, 0.7262, 0.5621], ["Be", 0.7631, 0.2335, 0.7868], ["Be", 0.0688, 0.6266, 0.9334], ["Be", 0.7052, 0.8565, 0.7592], ["Be", 0.7622, 0.3737, 0.8434], ["O", 0.5192, 0.5633, 0.8375], ["O", 0.8292, 0.2693, 0.7414], ["Be", 0.9346, 0.7053, 0.7479], ["O", 0.8577, 0.9538, 0.64], ["Be", 0.2128, 0.7698, 0.7875], ["O", 0.0855, 0.7955, 0.5764], ["Be", 0.643, 0.541, 0.8587], ["O", 0.1535, 0.9367, 0.7086], ["Be", 0.1533, 0.4335, 0.6766], ["O", 0.3447, 0.1165, 0.5365], ["Be", 0.1138, 0.8601, 0.7444], ["Be", 0.4096, 0.7184, 0.6743], ["O", 0.6303, 0.4261, 0.5931], ["Be", 0.0093, 0.8634, 0.8022], ["Be", 0.5122, 0.4937, 0.5944], ["Be", 0.2676, 0.0092, 0.5417], ["Be", 0.924, 0.396, 0.5586], ["O", 0.3442, 0.5252, 0.7899], ["O", 0.1664, 0.6273, 0.8979], ["O", 0.8629, 0.2952, 0.545], ["O", 0.4785, 0.8093, 0.8478], ["O", 0.0729, 0.3923, 0.716], ["O", 0.9946, 0.1915, 0.8614], ["O", 0.5046, 0.6156, 0.5861], ["Be", 0.3258, 0.5608, 0.6905], ["Be", 0.5285, 0.8301, 0.8999], ["Be", 0.5543, 0.9824, 0.9537], ["Be", 0.9739, 0.6858, 0.8649], ["Be", 0.5572, 0.8662, 0.561], ["O", 0.484, 0.9614, 0.6565], ["Be", 0.3232, 0.4053, 0.5551], ["Be", 0.5797, 0.033, 0.8622], ["O", 0.036, 0.4964, 0.9317], ["Be", 0.3988, 0.6861, 0.5931], ["Be", 0.212, 0.0405, 0.6229], ["O", 0.6855, 0.2335, 0.9578], ["Be", 0.7246, 0.9742, 0.9016], ["O", 0.3847, 0.6547, 0.7191], ["O", 0.4962, 0.8725, 0.9487], ["Be", 0.1276, 0.9252, 0.5812], ["O", 0.1636, 0.1517, 0.7209], ["Be", 0.4137, 0.1044, 0.9138], ["Be", 0.2223, 0.564, 0.7929], ["O", 0.8442, 0.3004, 0.817], ["O", 0.4799, 0.3679, 0.7948], ["O", 0.7256, 0.6223, 0.6008], ["O", 0.9312, 0.4665, 0.7761], ["Be", 0.021, 0.5057, 0.8101], ["Be", 0.2921, 0.2319, 0.8006], ["O", 0.1438, 0.5955, 0.5999], ["Be", 0.6168, 0.6563, 0.5648], ["Be", 0.561, 0.0489, 0.6411], ["O", 0.6163, 0.4966, 0.9085], ["Be", 0.2107, 0.6341, 0.6398], ["O", 0.6307, 0.8903, 0.7214], ["O", 0.3739, 0.2225, 0.7057], ["Be", 0.0764, 0.4993, 0.8833], ["Be", 0.901, 0.8998, 0.8549], ["O", 0.8083, 0.927, 0.7465], ["O", 0.2523, 0.3199, 0.9259], ["O", 0.8632, 0.4687, 0.5936], ["Be", 0.5811, 0.5971, 0.9336], ["Be", 0.8213, 0.141, 0.73], ["O", 0.75, 0.1197, 0.5458], ["Be", 0.6784, 0.6464, 0.6478], ["Be", 0.2249, 0.1137, 0.8718], ["O", 0.2272, 0.2245, 0.8443], ["O", 0.1402, 0.6484, 0.5144], ["O", 0.2872, 0.1117, 0.9175], ["O", 0.4526, 0.8271, 0.589], ["Be", 0.2321, 0.7031, 0.8607], ["O", 0.5287, 0.755, 0.6628], ["Be", 0.7504, 0.7042, 0.8107], ["O", 0.3549, 0.6334, 0.8712], ["Be", 0.7377, 0.4952, 0.5923], ["O", 0.1319, 0.7416, 0.6593], ["O", 0.2656, 0.388, 0.5133], ["O", 0.4773, 0.3786, 0.6454], ["Be", 0.3212, 0.7615, 0.7321], ["Be", 0.427, 0.1371, 0.7407], ["O", 0.4629, 0.0774, 0.8715], ["Be", 0.1312, 0.3633, 0.7642], ["O", 0.9707, 0.1246, 0.5831], ["O", 0.1234, 0.2341, 0.5286], ["O", 0.9552, 0.7935, 0.8391], ["O", 0.1097, 0.6595, 0.9807], ["O", 0.7688, 0.104, 0.7788], ["O", 0.9319, 0.9252, 0.5545], ["O", 0.2588, 0.9467, 0.5896], ["O", 0.5679, 0.008, 0.8108], ["O", 0.9419, 0.9878, 0.8196], ["O", 0.1638, 0.1663, 0.6098], ["Be", 0.9477, 0.9921, 0.5995], ["Be", 0.3461, 0.9419, 0.7712], ["O", 0.5614, 0.5447, 0.7547], ["Be", 0.3509, 0.3999, 0.9318], ["Be", 0.2394, 0.3444, 0.8747], ["O", 0.5257, 0.2291, 0.5748], ["Be", 0.9256, 0.3311, 0.7782], ["O", 0.6623, 0.0234, 0.6156], ["O", 0.4521, 0.4258, 0.5552], ["Be", 0.283, 0.5888, 0.9084], ["O", 0.8069, 0.1787, 0.6241], ["Be", 0.3891, 0.53, 0.8403], ["O", 0.6477, 0.5878, 0.5214], ["O", 0.9435, 0.0647, 0.7342], ["O", 0.7634, 0.739, 0.9307], ["Be", 0.0469, 0.1278, 0.6259], ["Be", 0.6277, 0.8069, 0.6847], ["Be", 0.4083, 0.1767, 0.5711], ["O", 0.6405, 0.7798, 0.5528], ["O", 0.2427, 0.3361, 0.6705], ["Be", 0.0975, 0.1428, 0.5608], ["Be", 0.1665, 0.6819, 0.5626], ["O", 0.8327, 0.5347, 0.9523], ["O", 0.7584, 0.4785, 0.7314], ["O", 0.3672, 0.0169, 0.7332], ["O", 0.2584, 0.3185, 0.7649], ["O", 0.734, 0.0939, 0.6949], ["Be", 0.0405, 0.1363, 0.7123], ["Be", 0.6884, 0.7165, 0.8928], ["O", 0.343, 0.6445, 0.6405], ["O", 0.3601, 0.4119, 0.8658], ["Be", 0.3806, 0.3571, 0.682], ["Be", 0.5896, 0.8751, 0.8286], ["Be", 0.5525, 0.3888, 0.9131], ["Be", 0.7691, 0.061, 0.6402], ["O", 0.2253, 0.3819, 0.5884], ["Be", 0.7851, 0.2917, 0.9369], ["O", 0.0463, 0.4346, 0.5495], ["Be", 0.0861, 0.2799, 0.8379], ["Be", 0.8313, 0.8274, 0.6426], ["O", 0.4065, 0.1723, 0.7936], ["O", 0.3616, 0.2146, 0.6168], ["Be", 0.3624, 0.8502, 0.8325], ["O", 0.7247, 0.6487, 0.8544], ["Be", 0.12, 0.6609, 0.7034], ["O", 0.1942, 0.6692, 0.8148], ["Be", 0.5262, 0.2486, 0.7839], ["O", 0.594, 0.6159, 0.9819], ["Be", 0.1171, 0.4702, 0.595], ["O", 0.6395, 0.2227, 0.8105], ["Be", 0.8619, 0.8247, 0.93], ["Be", 0.8461, 0.1812, 0.5746], ["Be", 0.8765, 0.2393, 0.6536], ["Be", 0.6465, 0.5255, 0.7194], ["O", 0.9833, 0.8323, 0.7483], ["Be", 0.848, 0.6452, 0.9303], ["O", 0.5601, 0.7006, 0.9042], ["Be", 0.4306, 0.0645, 0.8236], ["O", 0.3325, 0.8317, 0.6868], ["Be", 0.8407, 0.6769, 0.589], ["O", 0.8413, 0.9223, 0.8961], ["Be", 0.8849, 0.2499, 0.86], ["O", 0.6721, 0.1093, 0.8843], ["Be", 0.9245, 0.4395, 0.6342], ["O", 0.5608, 0.163, 0.7436], ["Be", 0.9576, 0.8024, 0.5593], ["O", 0.0518, 0.4227, 0.6385], ["O", 0.2581, 0.8294, 0.8608], ["O", 0.6828, 0.8117, 0.803], ["Be", 0.378, 0.958, 0.6843], ["O", 0.6595, 0.322, 0.6885], ["O", 0.7845, 0.3025, 0.8866], ["O", 0.2927, 0.0498, 0.6633], ["Be", 0.3596, 0.4085, 0.7656], ["Be", 0.2474, 0.2517, 0.7139], ["O", 0.5613, 0.9874, 0.546], ["Be", 0.8653, 0.0228, 0.78], ["Be", 0.7742, 0.3632, 0.7085], ["Be", 0.0253, 0.0743, 0.8458], ["Be", 0.3357, 0.853, 0.5678], ["Be", 0.9269, 0.4519, 0.9455], ["Be", 0.6007, 0.412, 0.6594], ["O", 0.0463, 0.2921, 0.7896], ["O", 0.1964, 0.5565, 0.6844], ["Be", 0.2254, 0.2068, 0.9407], ["Be", 0.8282, 0.5359, 0.7636], ["O", 0.9583, 0.7014, 0.9165], ["Be", 0.0284, 0.5023, 0.741], ["Be", 0.4783, 0.6767, 0.8611], ["Be", 0.6403, 0.2242, 0.8618], ["O", 0.3346, 0.9049, 0.5177], ["O", 0.8314, 0.6638, 0.7737], ["O", 0.9974, 0.1997, 0.6696], ["O", 0.3342, 0.9801, 0.8182], ["O", 0.8771, 0.7111, 0.544], ["O", 0.9957, 0.5664, 0.8511], ["Be", 0.4376, 0.5598, 0.746], ["O", 0.3815, 0.4554, 0.7162], ["O", 0.8979, 0.8667, 0.9767], ["Be", 0.5716, 0.4827, 0.7985], ["Be", 0.7174, 0.9796, 0.7141], ["Be", 0.2007, 0.8345, 0.6837], ["Be", 0.3811, 0.1511, 0.6617], ["O", 0.3172, 0.5201, 0.9464], ["O", 0.8949, 0.331, 0.9588], ["Be", 0.5541, 0.3458, 0.567], ["Be", 0.6462, 0.128, 0.9343], ["Be", 0.4895, 0.8518, 0.6346], ["Be", 0.4879, 0.2568, 0.6249], ["Be", 0.2408, 0.2754, 0.6207], ["O", 0.1247, 0.4932, 0.7796]]}, "structure_after_r2scan": {"lattice_angstrom": [[12.219, 0.0, 0.0], [0.0, 12.219, 0.0], [0.0, 0.0, 31.138]], "sites_fractional": [["In", 0.9889, 0.9874, 0.4971], ["In", 0.2463, 0.2274, 0.4835], ["In", 0.0398, 0.5205, 0.4868], ["In", 0.2552, 0.7498, 0.4867], ["In", 0.4584, 0.0, 0.49], ["In", 0.7594, 0.2273, 0.495], ["In", 0.5113, 0.5126, 0.4922], ["In", 0.7392, 0.7321, 0.4973], ["As", 0.1222, 0.3689, 0.4352], ["As", 0.3719, 0.1212, 0.4315], ["As", 0.1132, 0.8685, 0.4418], ["As", 0.3813, 0.6224, 0.4407], ["As", 0.6267, 0.3616, 0.4487], ["As", 0.8799, 0.1139, 0.4418], ["As", 0.6207, 0.8755, 0.4467], ["As", 0.8746, 0.6186, 0.444], ["In", 0.9945, 0.2462, 0.3912], ["In", 0.2365, 0.9884, 0.3912], ["In", 0.9925, 0.7428, 0.3926], ["In", 0.2491, 0.4978, 0.3923], ["In", 0.5059, 0.2548, 0.3918], ["In", 0.7439, 0.9922, 0.3945], ["In", 0.5074, 0.7545, 0.3934], ["In", 0.7493, 0.4948, 0.3955], ["As", 0.125, 0.125, 0.3433], ["As", 0.375, 0.375, 0.3433], ["As", 0.125, 0.625, 0.3433], ["As", 0.375, 0.875, 0.3433], ["As", 0.625, 0.125, 0.3433], ["As", 0.875, 0.375, 0.3433], ["As", 0.625, 0.625, 0.3433], ["As", 0.875, 0.875, 0.3433], ["In", 0.0, 0.0, 0.2943], ["In", 0.25, 0.25, 0.2943], ["In", 0.0, 0.5, 0.2943], ["In", 0.25, 0.75, 0.2943], ["In", 0.5, 0.0, 0.2943], ["In", 0.75, 0.25, 0.2943], ["In", 0.5, 0.5, 0.2943], ["In", 0.75, 0.75, 0.2943], ["As", 0.125, 0.375, 0.2453], ["As", 0.375, 0.125, 0.2453], ["As", 0.125, 0.875, 0.2453], ["As", 0.375, 0.625, 0.2453], ["As", 0.625, 0.375, 0.2453], ["As", 0.875, 0.125, 0.2453], ["As", 0.625, 0.875, 0.2453], ["As", 0.875, 0.625, 0.2453], ["In", 0.0, 0.25, 0.1962], ["In", 0.25, 0.0, 0.1962], ["In", 0.0, 0.75, 0.1962], ["In", 0.25, 0.5, 0.1962], ["In", 0.5, 0.25, 0.1962], ["In", 0.75, 0.0, 0.1962], ["In", 0.5, 0.75, 0.1962], ["In", 0.75, 0.5, 0.1962], ["As", 0.125, 0.125, 0.1472], ["As", 0.375, 0.375, 0.1472], ["As", 0.125, 0.625, 0.1472], ["As", 0.375, 0.875, 0.1472], ["As", 0.625, 0.125, 0.1472], ["As", 0.875, 0.375, 0.1472], ["As", 0.625, 0.625, 0.1472], ["As", 0.875, 0.875, 0.1472], ["In", 0.9962, 0.0054, 0.0995], ["In", 0.2498, 0.2544, 0.097], ["In", 0.9973, 0.5011, 0.0988], ["In", 0.2513, 0.7528, 0.0988], ["In", 0.4962, 0.0043, 0.0977], ["In", 0.7493, 0.2511, 0.0976], ["In", 0.4943, 0.5047, 0.0963], ["In", 0.7468, 0.7521, 0.1009], ["As", 0.1248, 0.3852, 0.0472], ["As", 0.3845, 0.1382, 0.0448], ["As", 0.1273, 0.8861, 0.0504], ["As", 0.3708, 0.6373, 0.0463], ["As", 0.6234, 0.3756, 0.0489], ["As", 0.8765, 0.1249, 0.0468], ["As", 0.6276, 0.8777, 0.0505], ["As", 0.8682, 0.6287, 0.0526], ["In", 0.0052, 0.2524, 0.0005], ["In", 0.2227, 0.039, 0.0055], ["In", 0.9957, 0.758, 0.0082], ["In", 0.2163, 0.5401, 0.9998], ["In", 0.5272, 0.2466, 0.9916], ["In", 0.7822, 0.9671, 0.0032], ["In", 0.5117, 0.7532, 0.9987], ["In", 0.7252, 0.5249, 0.0036], ["Be", 0.1439, 0.3447, 0.5405], ["Be", 0.6515, 0.0469, 0.5646], ["O", 0.8686, 0.3503, 0.6679], ["O", 0.1318, 0.0173, 0.8559], ["O", 0.4596, 0.3544, 0.9485], ["Be", 0.4505, 0.3448, 0.8427], ["O", 0.6233, 0.5274, 0.6677], ["O", 0.1127, 0.381, 0.8598], ["Be", 0.1954, 0.9178, 0.8354], ["O", 0.9098, 0.7319, 0.6195], ["Be", 0.6038, 0.1884, 0.6942], ["Be", 0.2131, 0.0305, 0.705], ["O", 0.1366, 0.1618, 0.9743], ["O", 0.1794, 0.7314, 0.733], ["Be", 0.9186, 0.9226, 0.7266], ["O", 0.679, 0.4421, 0.8235], ["Be", 0.9985, 0.3245, 0.6767], ["O", 0.5195, 0.15, 0.6562], ["O", 0.1305, 0.8665, 0.7931], ["O", 0.5043, 0.0951, 0.9478], ["O", 0.0005, 0.609, 0.7217], ["Be", 0.6229, 0.0899, 0.7822], ["O", 0.1253, 0.0146, 0.537], ["O", 0.0679, 0.9788, 0.6207], ["O", 0.6178, 0.9013, 0.878], ["O", 0.7265, 0.7491, 0.6623], ["O", 0.6808, 0.9976, 0.9489], ["O", 0.5367, 0.2966, 0.8735], ["O", 0.3339, 0.8009, 0.7746], ["Be", 0.0403, 0.7345, 0.6189], ["O", 0.2863, 0.7224, 0.5566], ["Be", 0.7541, 0.2205, 0.7859], ["Be", 0.064, 0.6185, 0.932], ["Be", 0.6977, 0.8425, 0.757], ["Be", 0.7581, 0.3641, 0.8439], ["O", 0.5125, 0.5529, 0.8351], ["O", 0.8211, 0.2568, 0.74], ["Be", 0.9274, 0.6926, 0.7463], ["O", 0.8491, 0.9428, 0.6364], ["Be", 0.2078, 0.7571, 0.7855], ["O", 0.0781, 0.7869, 0.574], ["Be", 0.6357, 0.5294, 0.8576], ["O", 0.1446, 0.9229, 0.7065], ["Be", 0.1449, 0.4209, 0.6745], ["O", 0.3358, 0.1107, 0.5339], ["Be", 0.107, 0.8463, 0.7424], ["Be", 0.4011, 0.7028, 0.6696], ["O", 0.6208, 0.4227, 0.5835], ["Be", 0.0038, 0.8505, 0.8004], ["Be", 0.5098, 0.4937, 0.5846], ["Be", 0.2583, 0.0039, 0.5393], ["Be", 0.9163, 0.3889, 0.5576], ["O", 0.3379, 0.5179, 0.7866], ["O", 0.1614, 0.6194, 0.8967], ["O", 0.8573, 0.287, 0.5439], ["O", 0.472, 0.7985, 0.8463], ["O", 0.0646, 0.3808, 0.7141], ["O", 0.9883, 0.1791, 0.8598], ["O", 0.4969, 0.6134, 0.5761], ["Be", 0.3135, 0.5392, 0.6945], ["Be", 0.5234, 0.8211, 0.8989], ["Be", 0.5509, 0.9754, 0.9526], ["Be", 0.9686, 0.6742, 0.8635], ["Be", 0.5519, 0.8637, 0.5589], ["O", 0.4759, 0.9486, 0.6539], ["Be", 0.3116, 0.4003, 0.5534], ["Be", 0.572, 0.0221, 0.8603], ["O", 0.0298, 0.4879, 0.9309], ["Be", 0.3905, 0.6816, 0.5874], ["Be", 0.2047, 0.0305, 0.6211], ["O", 0.6785, 0.2287, 0.9543], ["Be", 0.7187, 0.9625, 0.9001], ["O", 0.3771, 0.639, 0.7149], ["O", 0.4926, 0.8657, 0.9467], ["Be", 0.1206, 0.9154, 0.5795], ["O", 0.1547, 0.1386, 0.7188], ["Be", 0.408, 0.0951, 0.9121], ["Be", 0.2151, 0.5528, 0.7914], ["O", 0.8343, 0.2852, 0.8162], ["O", 0.4714, 0.3567, 0.7916], ["O", 0.7153, 0.6145, 0.5973], ["O", 0.9239, 0.4533, 0.7753], ["Be", 0.0151, 0.4907, 0.8096], ["Be", 0.2826, 0.2193, 0.799], ["O", 0.1364, 0.5878, 0.5966], ["Be", 0.6139, 0.6559, 0.5602], ["Be", 0.5537, 0.0364, 0.6394], ["O", 0.6057, 0.4861, 0.9071], ["Be", 0.207, 0.6246, 0.6363], ["O", 0.6243, 0.8764, 0.7187], ["O", 0.3645, 0.2082, 0.704], ["Be", 0.0652, 0.4849, 0.8825], ["Be", 0.8956, 0.8876, 0.8529], ["O", 0.801, 0.914, 0.7448], ["O", 0.247, 0.313, 0.9239], ["O", 0.8543, 0.4618, 0.5922], ["Be", 0.572, 0.5865, 0.9326], ["Be", 0.8122, 0.1284, 0.7284], ["O", 0.7442, 0.1115, 0.543], ["Be", 0.6697, 0.6356, 0.6449], ["Be", 0.2165, 0.1027, 0.8709], ["O", 0.2179, 0.2121, 0.8426], ["O", 0.1323, 0.6439, 0.5106], ["O", 0.2807, 0.103, 0.9164], ["O", 0.4457, 0.8219, 0.5849], ["Be", 0.2247, 0.692, 0.8593], ["O", 0.5213, 0.7416, 0.6585], ["Be", 0.7438, 0.6925, 0.8095], ["O", 0.3487, 0.623, 0.8694], ["Be", 0.7284, 0.4869, 0.5892], ["O", 0.125, 0.7296, 0.6569], ["O", 0.2529, 0.3841, 0.5118], ["O", 0.4704, 0.3616, 0.6455], ["Be", 0.3157, 0.7473, 0.7294], ["Be", 0.4184, 0.1225, 0.7388], ["O", 0.4551, 0.0686, 0.8691], ["Be", 0.1235, 0.3509, 0.763], ["O", 0.9632, 0.1144, 0.5805], ["O", 0.1141, 0.2263, 0.5261], ["O", 0.9494, 0.7811, 0.837], ["O", 0.1047, 0.6555, 0.9785], ["O", 0.7592, 0.0911, 0.777], ["O", 0.9219, 0.9148, 0.5519], ["O", 0.2516, 0.9394, 0.5867], ["O", 0.56, 0.9958, 0.8087], ["O", 0.9358, 0.9755, 0.8175], ["O", 0.1553, 0.1561, 0.6075], ["Be", 0.9384, 0.9808, 0.5974], ["Be", 0.3425, 0.9267, 0.7692], ["O", 0.5564, 0.5349, 0.7526], ["Be", 0.342, 0.3905, 0.9358], ["Be", 0.2329, 0.3377, 0.8727], ["O", 0.5155, 0.2207, 0.5728], ["Be", 0.9169, 0.3179, 0.7777], ["O", 0.6543, 0.0135, 0.6129], ["O", 0.4397, 0.4185, 0.552], ["Be", 0.2771, 0.5792, 0.907], ["O", 0.7987, 0.1678, 0.6218], ["Be", 0.3812, 0.521, 0.8376], ["O", 0.6459, 0.5915, 0.5157], ["O", 0.9351, 0.0528, 0.7324], ["O", 0.7581, 0.7318, 0.9292], ["Be", 0.0385, 0.1168, 0.6238], ["Be", 0.6192, 0.7944, 0.6816], ["Be", 0.3988, 0.1675, 0.5697], ["O", 0.638, 0.7798, 0.5506], ["O", 0.2337, 0.3234, 0.6688], ["Be", 0.0899, 0.1346, 0.5587], ["Be", 0.159, 0.6752, 0.5592], ["O", 0.8253, 0.5276, 0.9499], ["O", 0.7531, 0.4681, 0.7293], ["O", 0.3635, 0.0017, 0.7313], ["O", 0.2498, 0.3062, 0.7633], ["O", 0.7271, 0.0805, 0.6929], ["Be", 0.0311, 0.1249, 0.7108], ["Be", 0.6826, 0.7048, 0.8919], ["O", 0.3358, 0.6431, 0.6326], ["O", 0.3471, 0.4031, 0.8594], ["Be", 0.3736, 0.3411, 0.681], ["Be", 0.5829, 0.8632, 0.8268], ["Be", 0.5429, 0.3776, 0.9116], ["Be", 0.7613, 0.0494, 0.638], ["O", 0.2156, 0.372, 0.5869], ["Be", 0.7824, 0.2885, 0.9371], ["O", 0.0379, 0.4273, 0.5479], ["Be", 0.0795, 0.2662, 0.8366], ["Be", 0.8246, 0.8162, 0.6405], ["O", 0.3968, 0.1601, 0.7914], ["O", 0.3527, 0.2021, 0.6154], ["Be", 0.356, 0.8395, 0.8325], ["O", 0.7179, 0.6375, 0.8533], ["Be", 0.1122, 0.6485, 0.7009], ["O", 0.1869, 0.6578, 0.8131], ["Be", 0.5163, 0.2372, 0.7809], ["O", 0.5879, 0.6084, 0.9804], ["Be", 0.1079, 0.4623, 0.5936], ["O", 0.628, 0.2114, 0.8075], ["Be", 0.8552, 0.8186, 0.9284], ["Be", 0.8399, 0.1717, 0.5729], ["Be", 0.8677, 0.227, 0.6521], ["Be", 0.6425, 0.5175, 0.7175], ["O", 0.9767, 0.819, 0.7468], ["Be", 0.8433, 0.6383, 0.929], ["O", 0.554, 0.6906, 0.9028], ["Be", 0.4215, 0.0532, 0.8215], ["O", 0.3253, 0.8184, 0.6843], ["Be", 0.8336, 0.6658, 0.5865], ["O", 0.8353, 0.9133, 0.8935], ["Be", 0.8813, 0.2425, 0.8599], ["O", 0.6626, 0.1038, 0.8809], ["Be", 0.9144, 0.4297, 0.633], ["O", 0.5513, 0.1494, 0.7411], ["Be", 0.9505, 0.7928, 0.5572], ["O", 0.0422, 0.4133, 0.6364], ["O", 0.2506, 0.8181, 0.8592], ["O", 0.6747, 0.7989, 0.801], ["Be", 0.3712, 0.9442, 0.6828], ["O", 0.6501, 0.3102, 0.6884], ["O", 0.7941, 0.3066, 0.888], ["O", 0.2839, 0.0367, 0.6616], ["Be", 0.3533, 0.396, 0.7647], ["Be", 0.2385, 0.2386, 0.7126], ["O", 0.5539, 0.9842, 0.5432], ["Be", 0.8568, 0.0113, 0.779], ["Be", 0.766, 0.3511, 0.7076], ["Be", 0.0179, 0.0618, 0.8445], ["Be", 0.3288, 0.8484, 0.5639], ["Be", 0.9206, 0.4451, 0.9461], ["Be", 0.5854, 0.4001, 0.6627], ["O", 0.0383, 0.2795, 0.7881], ["O", 0.191, 0.544, 0.6811], ["Be", 0.2198, 0.2004, 0.9394], ["Be", 0.8217, 0.5235, 0.7626], ["O", 0.9534, 0.6926, 0.9146], ["Be", 0.0207, 0.4902, 0.7399], ["Be", 0.4721, 0.6662, 0.8599], ["Be", 0.6166, 0.2094, 0.8576], ["O", 0.3263, 0.902, 0.514], ["O", 0.8237, 0.6516, 0.7719], ["O", 0.989, 0.188, 0.6676], ["O", 0.328, 0.9665, 0.8159], ["O", 0.871, 0.7012, 0.5415], ["O", 0.9888, 0.5544, 0.8497], ["Be", 0.4324, 0.5502, 0.7453], ["O", 0.3744, 0.4387, 0.7155], ["O", 0.8931, 0.8627, 0.974], ["Be", 0.5672, 0.4732, 0.7968], ["Be", 0.7105, 0.9666, 0.7123], ["Be", 0.1939, 0.8207, 0.6821], ["Be", 0.372, 0.1377, 0.66], ["O", 0.3114, 0.5125, 0.9458], ["O", 0.8885, 0.3271, 0.9621], ["Be", 0.5406, 0.3374, 0.5642], ["Be", 0.6401, 0.1222, 0.9313], ["Be", 0.4797, 0.8401, 0.6315], ["Be", 0.4809, 0.244, 0.6237], ["Be", 0.232, 0.2647, 0.6193], ["O", 0.118, 0.4812, 0.7779]]}, "definitions": "The barrier for holes is the channel's valence edge less the insulator's, and that for electrons is the insulator's conduction edge less the channel's. By our own rule, the glass's valence edge passes over one filled level for every 20 anions, which in oxides usually puts it 0.2 to 0.7 eV under the highest, and with nitrogen can put it further. Its conduction edge passes over up to as many empty levels that are spread over fewer than ten atoms.", "run_times": ["r²SCAN and HSE06 on the channel's crystal in our DFT code (8 atoms): 52 s on 16 vCPUs (AMD EPYC).", "melt, quench and vibrations of the glass with PET-MAD, 6 runs (152 atoms): 3,662 to 5,825 s each on 4 vCPUs (AMD EPYC).", "r²SCAN relaxation of the glass in our DFT code, 6 runs (152 atoms): 61 to 230 s each on 16 vCPUs (AMD EPYC, Intel Xeon).", "levels of the glass in our DFT code, once with HSE06 and twice with dielectric-dependent PBE0, 6 runs (152 atoms): 126 to 235 s each on 16 vCPUs (AMD EPYC, Intel Xeon).", "melt and quench of the insulator on the channel with PET-MAD, 10 runs (326 atoms): 836 to 2,962 s each on 16 vCPUs (AMD EPYC, Intel Xeon).", "r²SCAN relaxation of the stack in our DFT code, 10 runs (326 atoms): 229 to 848 s each on 16 vCPUs (AMD EPYC, Intel Xeon)."]}